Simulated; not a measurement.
{"subject": "A step of wet etching: the Si–O bond of Si(OH)₂–O in the ring Si(OH)₂O(SiH₂O), attacked in water by water, helped by NH₃, with 3 further water molecules", "context": "The cluster is a free molecule that stands for one site of strained SiO₂, with no lattice to hold it. The etchant is met in ammonia and the SC-1 clean. Clusters and etchants are crossed systematically, so this needn't be a workable etch, and one step's rate isn't a film's etch rate.", "cluster_smiles": "O[Si:1]1(O)O[SiH2][O:2]1", "etchant_smiles": "[OH2:3].N", "numbered_atoms": "1 is the centre, 2 leaves it, and 3 or an atom like it attacks. Protons on N, O, S and halogens are free to move, so the names are of the starting forms.", "total_charge": 0, "method": {"search": "A learned potential (OrbMol-v2), with a correction for the solvent that we fitted to DFT, searched at random for the complexes, intermediates and saddles, with protons passing directly or by way of the other molecules. It kept only paths on which the named etchant breaks the named bond, though a water may bind the centre too, and which leave the cluster's other bonds whole. So an attack by another of the molecules, on another bond or on a capping group may be faster. Most of that search ran on a quicker network that we taught to copy the potential, which then refined the lowest. All structures are closed shells, so no path by way of radicals, or of the solid's own electrons and holes, was searched.", "structures_and_vibrations": "B3LYP-D4 in PySCF, in a C-PCM continuum of water with SMD's radii (but at least 2 Å for metals), then converged the lowest candidates, followed each saddle downhill to both its ends by relaxations in short steps, and gave the vibrations, by differences of its forces. Its basis is def2-SVP on H to F, and def2-TZVP on heavier atoms without the main groups' f functions, with diffuse functions on N, chalcogens and halogens. Every structure, vibration and energy here is from DFT or beyond. ", "energies": "Final energies are single points by PySCF, in the def2-TZVPD basis with density fitting, in SMD's continuum of water at 25 °C, with SMD18's radii for Br and I and at least 2 Å for each metal. Elements past Kr have def2's scalar-relativistic core potentials, and there is no other relativity, no spin–orbit coupling and no counterpoise correction. The second continuum is C-PCM, with 1.2 times the van der Waals radii (1.32 Å for H, and at least 2.4 Å for metals) and no surface tensions. The values in a vacuum are on the same structures. There most ions with two or more negative charges don't bind their last electrons, which only the basis holds in. CCSD(T) is a composite estimate of its basis limit in a vacuum, with ωB97M-V's solvation energy added: Hartree–Fock in quadruple zeta, MP2's correlation extrapolated from triple and quadruple zeta (both by PySCF), and Psi4's DLPNO-CCSD(T) less its local MP2 in triple zeta, with its normal cut-offs, but for a tight one on pairs and looser ones on triples. The bases are jun-cc-pV(n+d)Z for H, B to F and Al to Cl, cc-pwCVnZ for the d block, and aug-cc-pwCVnZ less its highest diffuse shell for the heavier p block, with core potentials from Cu on. The d block's outer cores and the heavier p block's d shells are correlated, and other cores are frozen. On 14 small reactions of ours, the local approximation was 0.014 eV (0.6% of their mean size) from canonical CCSD(T) on average, and at most 0.04 eV (3%), and bound every complex a little too weakly.", "charges_and_bond_orders": "Charges, Wiberg's bond orders (both in intrinsic atomic orbitals) and frontier levels are ωB97M-V's in SMD. Atoms are numbered by their lines in that point's own structure, and angles are in degrees.", "free_energies": "A free energy adds to each method's energy the zero-point and thermal terms of a rigid rotor and harmonic oscillator, with Grimme's free-rotor entropy for soft modes, at 1 mol/L. Each state is the lowest arrangement that was found for it, with no symmetry number or entropy of conformers, so values are for one bond. Changes of conformer and of hydrogen bonds, the moves of protons away from an intermediate's centre or within the reactants' and products' complexes, and a metal's uptake of water are all taken to be fast.", "barriers_and_rates": "The barrier is the largest rise in free energy along the path, from the separate reactants, their complex, or any intermediate that is reached before that rise's top. B3LYP-D4, with estimated thermal terms, judges which minima off the path are so reached. But where such a minimum seemed deep enough to raise the barrier, and its way in lay within about 30 kJ/mol of that top, ωB97M-V at 25 °C settles it for all methods. Every method's barrier is along the path that is lowest by ωB97M-V, which needn't be its own lowest. Rates are Eyring's, with no tunnelling or recrossing. The continuum is that of pure water at 25 °C at every temperature, which is a rough stand-in for a hot or concentrated bath, and its own entropy is counted in the energy. Bringing molecules together costs a gas's entropy here, so a barrier from the separate reactants probably grows too fast with temperature, by roughly 15 kJ/mol in 100 K, and these rates give no reliable activation energy."}, "known_errors": "These calculations missed their check against measurements, in every method. On 31 measured rates of molecules in water, ωB97M-V's barriers are 13 kJ/mol (17%) off on average, which is over a hundredfold in rate. It orders 49 of 53 clearly different pairs of molecules' rates rightly, but its differences are about as far off as the measured ones are large. Against 19 etch rates of Si, Ge and their compounds, each taken as one site's barrier, it's 27 kJ/mol (30%) off, and orders only 16 of 21 clear pairs rightly, so it doesn't predict selectivities. Its 22 activation energies are 30 kJ/mol (51%) too low on average. No molecule tested an oxidation, fluoride's attack on Si, or any bond of Si or Ge but Si–O, and nothing tested HfO₂, ZrO₂, a low-k film or any III–V compound but AlN. For Si–O bonds, ωB97M-V's barriers are 13 kJ/mol (19%) too high on average for four methylsiloxanes with H₃O⁺ and OH⁻, but 30 (30%) too low against six etch rates of silica. Water's own path also runs in such a bath, so a barrier above water's doesn't mean that this etchant slows the step. In our own tests, three new searches in place of the one, with an earlier and less thorough way of following them up, moved 102 barriers by 4 kJ/mol (6%) on average, 13 of them by over 10, and by at most 26. Converging and vibrating the structures again in a triple-zeta basis on every atom moved 21 smaller cases' barriers by 1.2 kJ/mol (1.4%) on average, and by at most 4. The forces leave out the grid's response. Adding it, on a finer grid, moved 34 structures' free energies by 0.3 kJ/mol on average (0.4% of a typical barrier), and by at most 3.", "separate_reactants": {"about": "The zero of every level is the cluster alone at 1 mol/L, and the etchant together with its waters at 1 mol/L, each in the continuum.", "cluster": {"centre": "Si2", "centre's_charge": 1.96, "centre's_neighbours": [{"atoms": "Si2–O6", "group": "O(Si), which leaves", "length_ang": 1.675, "bond_order": 0.67, "charge": -1.05, "hydrogen_bonds_accepted": 0}, {"atoms": "Si2–O1", "group": "OH", "length_ang": 1.617, "bond_order": 0.8, "charge": -0.89, "hydrogen_bonds_accepted": 0, "angle_from_the_leaving_atom": 117}, {"atoms": "Si2–O3", "group": "OH", "length_ang": 1.615, "bond_order": 0.79, "charge": -0.9, "hydrogen_bonds_accepted": 0, "angle_from_the_leaving_atom": 112}, {"atoms": "Si2–O4", "group": "O(Si)", "length_ang": 1.676, "bond_order": 0.67, "charge": -1.05, "hydrogen_bonds_accepted": 0, "angle_from_the_leaving_atom": 89}], "highest_filled_eV": -11.445, "lowest_empty_eV": 0.662}, "etchant_with_its_waters": {"molecules": "NH₃ + 4 H₂O", "highest_filled_eV": -10.638, "imaginary_modes_counted_as_real_per_cm": ["34i"]}}, "mechanism": "associative: the centre takes a new group, and the bond breaks afterwards", "lowest_path_found": [{"point": "the reactants' complex", "molecules": "Si₂H₃O₄⁻ + NH₄⁺ + 4 H₂O", "free_energy_at_25_C_kJ_per_mol": {"ωB97M-V": 6.9, "PBE0-D3(BJ)": -2.0, "r²SCAN-D4": -5.4, "LC-ωPBE-D3(BJ)": 5.2, "ωB97M-V in C-PCM": 9.9}, "energy_without_thermal_terms_by_ωB97M-V_kJ_per_mol": -67.6, "centre": "Si2", "centre's_charge": 1.86, "centre's_neighbours": [{"atoms": "Si2–O6", "group": "O(Si), which leaves", "length_ang": 1.7, "bond_order": 0.63, "charge": -1.06, "hydrogen_bonds_accepted": 0}, {"atoms": "Si2–O1", "group": "OH", "length_ang": 1.633, "bond_order": 0.77, "charge": -0.93, "hydrogen_bonds_accepted": 0, "angle_from_the_leaving_atom": 107}, {"atoms": "Si2–O3", "group": "O", "length_ang": 1.57, "bond_order": 1.03, "charge": -1.07, "hydrogen_bonds_accepted": 2, "angle_from_the_leaving_atom": 118}, {"atoms": "Si2–O4", "group": "O(Si)", "length_ang": 1.722, "bond_order": 0.58, "charge": -1.04, "hydrogen_bonds_accepted": 1, "angle_from_the_leaving_atom": 87}]}, {"point": "saddle 1", "what": "Between the two ends of its descents, Si2–O9 forms and H21 moves from O9 to N8.", "unstable_mode_per_cm": "88i", "that_mode_mostly_changes": ["Si2–O9"], "free_energy_at_25_C_kJ_per_mol": {"ωB97M-V": 22.5, "PBE0-D3(BJ)": 22.6, "r²SCAN-D4": 15.3, "LC-ωPBE-D3(BJ)": 26.2, "ωB97M-V in C-PCM": 23.5}, "energy_without_thermal_terms_by_ωB97M-V_kJ_per_mol": -40.3, "centre": "Si2", "centre's_charge": 1.88, "centre's_neighbours": [{"atoms": "Si2–O6", "group": "O(Si), which leaves", "length_ang": 1.699, "bond_order": 0.65, "charge": -1.05, "hydrogen_bonds_accepted": 0}, {"atoms": "Si2–O1", "group": "OH", "length_ang": 1.619, "bond_order": 0.8, "charge": -0.93, "hydrogen_bonds_accepted": 0, "angle_from_the_leaving_atom": 117}, {"atoms": "Si2–O3", "group": "OH", "length_ang": 1.618, "bond_order": 0.8, "charge": -0.92, "hydrogen_bonds_accepted": 0, "angle_from_the_leaving_atom": 119}, {"atoms": "Si2–O4", "group": "O(Si)", "length_ang": 1.726, "bond_order": 0.6, "charge": -1.07, "hydrogen_bonds_accepted": 0, "angle_from_the_leaving_atom": 86}, {"atoms": "Si2–O9", "group": "OH₂", "length_ang": 2.453, "bond_order": 0.15, "charge": -0.73, "hydrogen_bonds_accepted": 1, "angle_from_the_leaving_atom": 79}], "other_changing_bonds": [{"atoms": "O9–H21", "length_ang": 1.026, "bond_order": 0.67}], "other_imaginary_modes_counted_as_real_per_cm": ["10i"]}, {"point": "intermediate 1", "what": "an adduct", "molecules": "Si₂H₅O₅⁻ + NH₄⁺ + 3 H₂O", "free_energy_at_25_C_kJ_per_mol": {"ωB97M-V": -26.4, "PBE0-D3(BJ)": -27.6, "r²SCAN-D4": -33.2, "LC-ωPBE-D3(BJ)": -28.0, "ωB97M-V in C-PCM": -23.7}, "energy_without_thermal_terms_by_ωB97M-V_kJ_per_mol": -100.0, "centre": "Si2", "centre's_charge": 1.85, "centre's_neighbours": [{"atoms": "Si2–O6", "group": "O(Si), which leaves", "length_ang": 2.0, "bond_order": 0.37, "charge": -1.05, "hydrogen_bonds_accepted": 1}, {"atoms": "Si2–O1", "group": "OH", "length_ang": 1.682, "bond_order": 0.68, "charge": -0.9, "hydrogen_bonds_accepted": 1, "angle_from_the_leaving_atom": 88}, {"atoms": "Si2–O3", "group": "OH", "length_ang": 1.665, "bond_order": 0.71, "charge": -0.91, "hydrogen_bonds_accepted": 0, "angle_from_the_leaving_atom": 89}, {"atoms": "Si2–O4", "group": "O(Si)", "length_ang": 1.702, "bond_order": 0.66, "charge": -1.05, "hydrogen_bonds_accepted": 0, "angle_from_the_leaving_atom": 79}, {"atoms": "Si2–O9", "group": "OH", "length_ang": 1.71, "bond_order": 0.61, "charge": -0.9, "hydrogen_bonds_accepted": 1, "angle_from_the_leaving_atom": 176}]}, {"point": "saddle 2", "what": "Between the two ends of its descents, Si2–O6 breaks.", "unstable_mode_per_cm": "112i", "that_mode_mostly_changes": ["Si2–O6"], "free_energy_at_25_C_kJ_per_mol": {"ωB97M-V": -19.3, "PBE0-D3(BJ)": -20.1, "r²SCAN-D4": -27.7, "LC-ωPBE-D3(BJ)": -20.1, "ωB97M-V in C-PCM": -17.8}, "energy_without_thermal_terms_by_ωB97M-V_kJ_per_mol": -92.6, "centre": "Si2", "centre's_charge": 1.86, "centre's_neighbours": [{"atoms": "Si2–O6", "group": "O(Si), which leaves", "length_ang": 2.072, "bond_order": 0.33, "charge": -1.05, "hydrogen_bonds_accepted": 1}, {"atoms": "Si2–O1", "group": "OH", "length_ang": 1.665, "bond_order": 0.72, "charge": -0.92, "hydrogen_bonds_accepted": 0, "angle_from_the_leaving_atom": 87}, {"atoms": "Si2–O3", "group": "OH", "length_ang": 1.662, "bond_order": 0.7, "charge": -0.9, "hydrogen_bonds_accepted": 1, "angle_from_the_leaving_atom": 90}, {"atoms": "Si2–O4", "group": "O(Si)", "length_ang": 1.694, "bond_order": 0.66, "charge": -1.05, "hydrogen_bonds_accepted": 0, "angle_from_the_leaving_atom": 78}, {"atoms": "Si2–O10", "group": "OH", "length_ang": 1.712, "bond_order": 0.61, "charge": -0.9, "hydrogen_bonds_accepted": 1, "angle_from_the_leaving_atom": 170}]}, {"point": "the products' complex", "molecules": "Si₂H₅O₅⁻ + NH₄⁺ + 3 H₂O", "free_energy_at_25_C_kJ_per_mol": {"ωB97M-V": -79.3, "PBE0-D3(BJ)": -87.2, "r²SCAN-D4": -96.0, "LC-ωPBE-D3(BJ)": -80.9, "ωB97M-V in C-PCM": -79.1}, "energy_without_thermal_terms_by_ωB97M-V_kJ_per_mol": -155.0, "centre": "Si2", "centre's_charge": 1.93, "centre's_neighbours": [{"atoms": "Si2–O6", "group": "O(Si), which leaves", "length_ang": 3.644, "bond_order": 0, "charge": -1.07, "hydrogen_bonds_accepted": 2}, {"atoms": "Si2–O1", "group": "OH", "length_ang": 1.634, "bond_order": 0.76, "charge": -0.94, "hydrogen_bonds_accepted": 0}, {"atoms": "Si2–O3", "group": "OH", "length_ang": 1.64, "bond_order": 0.74, "charge": -0.92, "hydrogen_bonds_accepted": 0}, {"atoms": "Si2–O4", "group": "O(Si)", "length_ang": 1.625, "bond_order": 0.74, "charge": -1.03, "hydrogen_bonds_accepted": 0}, {"atoms": "Si2–O7", "group": "OH", "length_ang": 1.635, "bond_order": 0.74, "charge": -0.93, "hydrogen_bonds_accepted": 1}]}], "barrier": {"at_25_C_kJ_per_mol": {"ωB97M-V": 22.5, "PBE0-D3(BJ)": 24.6, "r²SCAN-D4": 20.7, "LC-ωPBE-D3(BJ)": 26.2, "ωB97M-V in C-PCM": 23.5}, "range_over_the_methods_kJ_per_mol": 5.5, "that_range_as_percent_of_ωB97M-V's_barrier": 24, "by_ωB97M-V_it_runs": "from the separate reactants to saddle 1", "its_parts_by_ωB97M-V_kJ_per_mol": {"energy_in_a_vacuum": -42.7, "the_continuum": 2.4, "zero_point_energy": 9.4, "thermal_enthalpy": -2.2, "minus_T_times_entropy": 55.7}, "the_same_rise_by_the_structures'_B3LYP-D4_kJ_per_mol": 16.5}, "rates": [{"celsius": 25, "barrier_by_ωB97M-V_kJ_per_mol": 22.5, "log10_of_the_rate_per_second_with_1_mol_per_L_of_etchant": {"ωB97M-V": 8.8, "PBE0-D3(BJ)": 8.5, "r²SCAN-D4": 9.2, "LC-ωPBE-D3(BJ)": 8.2, "ωB97M-V in C-PCM": 8.7}, "log10_of_the_dilute_rate_constant_from_the_separate_reactants_by_ωB97M-V_L_per_mol_s": 8.8}, {"celsius": 80, "barrier_by_ωB97M-V_kJ_per_mol": 33.1, "log10_of_the_rate_per_second_with_1_mol_per_L_of_etchant": {"ωB97M-V": 8.0, "PBE0-D3(BJ)": 8.0, "r²SCAN-D4": 9.0, "LC-ωPBE-D3(BJ)": 7.4, "ωB97M-V in C-PCM": 7.8}}], "another_path": {"mechanism": "associative: the centre takes a new group, and the bond breaks afterwards", "points": ["the reactants' complex", {"point": "saddle 3", "what": "Between the two ends of its descents, Si2–O7 forms and H20 moves from N8 to O3.", "unstable_mode_per_cm": "770i", "that_mode_mostly_changes": ["N8–H20", "O3–H20"], "free_energy_at_25_C_kJ_per_mol": {"ωB97M-V": 24.6, "PBE0-D3(BJ)": 19.8, "r²SCAN-D4": 9.3, "LC-ωPBE-D3(BJ)": 22.7, "ωB97M-V in C-PCM": 30.8}, "energy_without_thermal_terms_by_ωB97M-V_kJ_per_mol": -39.6, "centre": "Si2", "centre's_charge": 1.84, "centre's_neighbours": [{"atoms": "Si2–O6", "group": "O(Si), which leaves", "length_ang": 1.77, "bond_order": 0.55, "charge": -1.07, "hydrogen_bonds_accepted": 0}, {"atoms": "Si2–O1", "group": "OH", "length_ang": 1.656, "bond_order": 0.73, "charge": -0.91, "hydrogen_bonds_accepted": 0, "angle_from_the_leaving_atom": 96}, {"atoms": "Si2–O3", "group": "O", "length_ang": 1.603, "bond_order": 0.86, "charge": -0.99, "hydrogen_bonds_accepted": 2, "angle_from_the_leaving_atom": 103}, {"atoms": "Si2–O4", "group": "O(Si)", "length_ang": 1.727, "bond_order": 0.61, "charge": -1.03, "hydrogen_bonds_accepted": 1, "angle_from_the_leaving_atom": 84}, {"atoms": "Si2–O7", "group": "OH₂", "length_ang": 2.121, "bond_order": 0.28, "charge": -0.72, "hydrogen_bonds_accepted": 0, "angle_from_the_leaving_atom": 167}], "other_changing_bonds": [{"atoms": "O3–H20", "length_ang": 1.228, "bond_order": 0.4}, {"atoms": "N8–H20", "length_ang": 1.266, "bond_order": 0.46}]}, {"point": "intermediate 2", "what": "an adduct", "molecules": "Si₂H₆O₅ + NH₃ + 3 H₂O", "free_energy_at_25_C_kJ_per_mol": {"ωB97M-V": 5.4, "PBE0-D3(BJ)": 2.2, "r²SCAN-D4": -4.1, "LC-ωPBE-D3(BJ)": 2.0, "ωB97M-V in C-PCM": 9.2}, "energy_without_thermal_terms_by_ωB97M-V_kJ_per_mol": -62.8, "centre": "Si2", "centre's_charge": 1.86, "centre's_neighbours": [{"atoms": "Si2–O6", "group": "O(Si), which leaves", "length_ang": 1.82, "bond_order": 0.52, "charge": -1.07, "hydrogen_bonds_accepted": 0}, {"atoms": "Si2–O1", "group": "OH", "length_ang": 1.661, "bond_order": 0.72, "charge": -0.91, "hydrogen_bonds_accepted": 0, "angle_from_the_leaving_atom": 95}, {"atoms": "Si2–O3", "group": "OH", "length_ang": 1.662, "bond_order": 0.72, "charge": -0.91, "hydrogen_bonds_accepted": 0, "angle_from_the_leaving_atom": 95}, {"atoms": "Si2–O4", "group": "O(Si)", "length_ang": 1.724, "bond_order": 0.61, "charge": -1.02, "hydrogen_bonds_accepted": 1, "angle_from_the_leaving_atom": 82}, {"atoms": "Si2–O9", "group": "OH₂", "length_ang": 1.825, "bond_order": 0.45, "charge": -0.72, "hydrogen_bonds_accepted": 0, "angle_from_the_leaving_atom": 174}]}, {"point": "saddle 4", "what": "Between the two ends of its descents, Si2–O6 breaks, H22 moves from O9 to O10 and H24 moves from O10 to N8.", "unstable_mode_per_cm": "834i", "that_mode_mostly_changes": ["O9–H22", "O10–H22", "N8–H24", "O10–H24"], "free_energy_at_25_C_kJ_per_mol": {"ωB97M-V": 9.9, "PBE0-D3(BJ)": 1.2, "r²SCAN-D4": -8.6, "LC-ωPBE-D3(BJ)": 3.6, "ωB97M-V in C-PCM": 14.5}, "energy_without_thermal_terms_by_ωB97M-V_kJ_per_mol": -50.0, "centre": "Si2", "centre's_charge": 1.85, "centre's_neighbours": [{"atoms": "Si2–O6", "group": "O(Si), which leaves", "length_ang": 1.865, "bond_order": 0.48, "charge": -1.08, "hydrogen_bonds_accepted": 0}, {"atoms": "Si2–O1", "group": "OH", "length_ang": 1.668, "bond_order": 0.71, "charge": -0.92, "hydrogen_bonds_accepted": 0, "angle_from_the_leaving_atom": 93}, {"atoms": "Si2–O3", "group": "OH", "length_ang": 1.669, "bond_order": 0.71, "charge": -0.92, "hydrogen_bonds_accepted": 0, "angle_from_the_leaving_atom": 92}, {"atoms": "Si2–O4", "group": "O(Si)", "length_ang": 1.731, "bond_order": 0.6, "charge": -1.02, "hydrogen_bonds_accepted": 1, "angle_from_the_leaving_atom": 81}, {"atoms": "Si2–O9", "group": "OH", "length_ang": 1.764, "bond_order": 0.52, "charge": -0.8, "hydrogen_bonds_accepted": 1, "angle_from_the_leaving_atom": 174}], "other_changing_bonds": [{"atoms": "N8–H24", "length_ang": 1.434, "bond_order": 0.32}, {"atoms": "O9–H22", "length_ang": 1.221, "bond_order": 0.4}, {"atoms": "O10–H22", "length_ang": 1.193, "bond_order": 0.44}, {"atoms": "O10–H24", "length_ang": 1.111, "bond_order": 0.54}]}, "the products' complex"], "barrier_at_25_C_kJ_per_mol": {"ωB97M-V": 24.6, "PBE0-D3(BJ)": 21.7, "r²SCAN-D4": 14.7, "LC-ωPBE-D3(BJ)": 22.7, "ωB97M-V in C-PCM": 30.8}}, "net_reaction": {"about": "That bond's reaction with the neutral reagent, between separate molecules in the continuum with no explicit water, each at 1 mol/L but for water, which is pure. Against eight measured equilibria, ωB97M-V's net reactions are 28 kJ/mol (109%) too favourable for the four in which HF replaces a borate's OH, and 6 (47%) off on average for the rest.", "smiles": "O + O[Si]1(O)O[SiH2]O1 >> O[SiH2]O[Si](O)(O)O", "free_energy_at_25_C_kJ_per_mol": {"ωB97M-V": -83.4, "PBE0-D3(BJ)": -82.4, "r²SCAN-D4": -86.9, "LC-ωPBE-D3(BJ)": -82.0, "CCSD(T)": -84.0, "ωB97M-V in C-PCM": -86.4}, "energy_without_thermal_terms_by_ωB97M-V_kJ_per_mol": -110.1}, "other_saddles_or_held_points": {"about": "These are the structures' own B3LYP-D4 energies, with no thermal terms, above the reactants' complex. None is on the paths above.", "list": [{"between": ["intermediate 2", "an adduct"], "is_a_saddle": true, "energy_kJ_per_mol": 35.0, "changing_bonds_ang": ["O–H 1.29", "N–H 1.22"]}]}, "starts_in_the_search": 9042, "series": ["Si(OH)₂ in a ring of O and SiH₂, in which what changes is the ring's size", "Si(OH)₂–O in the ring Si(OH)₂O(SiH₂O) with each etchant"], "structures_ang": {"the separate cluster": ["O -1.271 0.825 1.403", "Si -0.154 -0.084 0.666", "O 0.462 -1.103 1.757", "O 0.996 0.753 -0.220", "Si 0.536 -0.027 -1.648", "O -0.622 -0.862 -0.741", "H -1.728 1.535 0.924", "H 0.247 -1.018 2.699", "H -0.051 0.883 -2.644", "H 1.585 -0.902 -2.197"], "the reactants' complex": ["O 0.295 -0.021 -1.885", "Si 0.152 -1.289 -0.865", "O 1.125 -1.287 0.367", "O -1.507 -1.550 -0.486", "Si -1.563 -2.923 -1.449", "O 0.056 -2.692 -1.819", "O 0.954 2.291 -0.618", "N 2.975 0.639 0.513", "O -3.035 0.686 -0.061", "O 0.217 -0.132 2.599", "O -0.943 1.988 1.253", "H 0.567 0.853 -1.502", "H 0.234 2.278 0.075", "H -1.823 -4.162 -0.692", "H -2.459 -2.787 -2.612", "H 2.454 1.453 0.131", "H 0.895 3.150 -1.063", "H 3.814 0.466 -0.049", "H 3.253 0.827 1.481", "H 2.308 -0.199 0.469", "H -3.232 1.080 -0.924", "H -2.560 -0.153 -0.266", "H -0.432 -0.707 3.030", "H 0.531 -0.640 1.798", "H -0.564 1.249 1.789", "H -1.711 1.582 0.786"], "saddle 1": ["O 1.990 -1.235 -0.346", "Si 0.528 -1.597 0.247", "O -0.034 -0.763 1.515", "O 0.719 -3.190 0.883", "Si -0.383 -3.826 -0.188", "O -0.589 -2.289 -0.830", "O 0.929 2.706 -0.398", "N -2.773 0.578 -0.299", "O -0.206 0.374 -1.016", "O 3.182 1.165 -0.432", "O -0.071 1.872 2.011", "H 2.352 -0.309 -0.379", "H -0.047 0.228 1.587", "H -1.605 -4.361 0.444", "H 0.191 -4.788 -1.150", "H 0.455 1.913 -0.770", "H 0.695 3.461 -0.958", "H -2.918 1.385 0.313", "H -3.038 -0.250 0.240", "H -3.450 0.663 -1.061", "H -1.203 0.456 -0.792", "H -0.168 0.125 -1.952", "H 3.700 1.294 0.378", "H 2.483 1.860 -0.406", "H -0.980 2.178 2.151", "H 0.241 2.351 1.209"], "intermediate 1": ["O 1.322 -0.289 -1.026", "Si 0.211 0.974 -1.012", "O -1.138 0.809 -0.051", "O 0.700 2.478 -1.640", "Si 1.514 3.077 -0.308", "O 1.194 1.734 0.555", "O -0.788 -1.619 2.455", "N -0.249 -2.535 -0.160", "O -0.651 0.443 -2.390", "O -2.191 -1.779 -2.104", "O 1.028 0.387 2.822", "H 2.012 -0.176 -0.355", "H -0.977 1.047 0.873", "H 2.947 3.321 -0.600", "H 0.897 4.326 0.200", "H -0.164 -0.861 2.599", "H -1.673 -1.227 2.502", "H -0.497 -2.255 0.818", "H 0.498 -1.898 -0.500", "H 0.072 -3.507 -0.181", "H -3.056 -1.498 -1.770", "H -1.687 -0.938 -2.254", "H -0.148 0.446 -3.215", "H -1.069 -2.411 -0.793", "H 0.778 0.998 3.531", "H 1.115 0.954 2.003"], "saddle 2": ["O 1.306 -1.217 1.970", "Si 0.178 -0.740 0.843", "O -0.039 0.894 0.633", "O -0.410 -1.776 -0.361", "Si 0.840 -1.714 -1.468", "O 1.724 -0.725 -0.537", "O -2.283 1.483 -0.863", "N -3.456 -0.825 0.268", "O 3.792 0.827 -0.906", "O -1.191 -1.000 1.838", "O 1.808 2.629 -0.397", "H 2.207 -1.213 1.613", "H 0.684 1.428 0.220", "H 1.414 -3.062 -1.710", "H 0.387 -1.147 -2.762", "H -1.468 1.363 -0.316", "H -2.655 2.333 -0.582", "H -4.352 -0.703 0.750", "H -3.205 0.046 -0.254", "H -3.525 -1.616 -0.381", "H 4.422 0.675 -0.185", "H 3.051 0.162 -0.760", "H -1.220 -0.469 2.645", "H -2.681 -0.993 0.959", "H 2.630 2.100 -0.554", "H 2.042 3.262 0.299"], "the products' complex": ["O 1.137 2.000 1.272", "Si -0.456 1.640 1.245", "O -1.250 2.824 2.056", "O -0.760 0.194 1.921", "Si -0.339 -1.421 1.896", "O 0.672 -1.784 0.711", "O -1.000 1.679 -0.297", "N 0.966 0.596 -2.138", "O 2.507 -0.043 0.152", "O -0.378 -1.829 -1.652", "O -2.558 -0.274 -1.203", "H 3.390 -0.314 0.440", "H -1.025 2.977 2.985", "H -1.633 -2.153 1.785", "H 0.237 -1.690 3.245", "H 1.750 1.313 0.902", "H 0.293 1.236 -1.679", "H 0.500 -0.331 -2.240", "H 1.268 0.963 -3.045", "H 1.773 0.466 -1.497", "H 1.865 -0.794 0.402", "H -3.118 -0.683 -0.526", "H 0.043 -1.893 -0.724", "H -0.381 -2.721 -2.028", "H -1.848 -0.941 -1.392", "H -1.656 0.982 -0.588"], "saddle 3": ["O 0.723 -1.265 -2.613", "Si 0.044 -1.020 -1.123", "O 0.967 -0.897 0.183", "O -1.607 -0.520 -1.041", "Si -2.186 -2.092 -0.923", "O -0.636 -2.648 -0.973", "O 0.431 1.030 -1.508", "N 2.840 0.694 0.601", "O 0.049 2.559 0.627", "O -0.305 -0.860 2.542", "O -2.019 0.955 1.345", "H 1.246 -0.530 -2.965", "H -0.128 1.397 -2.211", "H -2.897 -2.341 0.349", "H -3.026 -2.483 -2.075", "H 3.682 0.194 0.898", "H 0.299 1.638 -0.719", "H 2.585 1.352 1.342", "H 3.077 1.242 -0.231", "H 1.885 -0.101 0.360", "H -0.254 3.454 0.413", "H -0.752 2.084 0.976", "H -0.676 -1.738 2.712", "H 0.188 -0.946 1.679", "H -1.509 0.311 1.893", "H -2.022 0.531 0.460"], "intermediate 2": ["O -0.538 2.868 -0.745", "Si -0.536 1.558 0.277", "O -1.891 1.186 1.164", "O 0.851 0.537 0.341", "Si 1.584 1.356 1.607", "O 0.321 2.404 1.642", "O 1.840 -1.140 -1.541", "N -0.184 -2.366 1.637", "O -1.244 0.569 -1.084", "O -1.755 -1.864 -0.490", "O 0.228 0.272 -3.225", "H -0.121 3.653 -0.362", "H -1.847 1.502 2.077", "H 1.736 0.514 2.814", "H 2.884 1.948 1.223", "H 1.477 -2.028 -1.405", "H 1.484 -0.597 -0.793", "H -0.321 -1.651 2.355", "H 0.797 -2.310 1.355", "H -0.310 -3.272 2.093", "H -2.677 -1.988 -0.215", "H -1.483 -0.402 -0.843", "H -0.705 0.533 -1.938", "H -1.189 -2.084 0.332", "H 0.910 -0.273 -2.756", "H 0.691 1.072 -3.519"], "saddle 4": ["O 0.124 3.024 0.480", "Si -0.152 1.453 0.969", "O -1.452 1.083 1.947", "O 0.984 0.222 0.533", "Si 1.974 0.412 1.870", "O 1.004 1.605 2.425", "O 1.359 -0.948 -1.871", "N -0.640 -2.703 0.095", "O -1.163 1.152 -0.445", "O -2.350 -0.946 -0.577", "O 0.086 1.269 -2.848", "H 0.749 3.492 1.052", "H -1.222 1.082 2.887", "H 2.026 -0.808 2.708", "H 3.348 0.825 1.501", "H 1.269 -0.555 -0.965", "H 2.313 -1.012 -2.027", "H 0.165 -2.597 -0.530", "H -0.964 -3.671 0.023", "H -0.301 -2.562 1.050", "H -3.086 -0.947 0.055", "H -1.782 0.100 -0.497", "H -0.729 1.278 -1.330", "H -1.636 -1.735 -0.260", "H 0.591 0.437 -2.668", "H -0.516 1.051 -3.575"]}, "run_times": ["search by a learned potential (OrbMol-v2) plus a model of solvation (26 atoms): 705 s on 32 vCPUs (AMD EPYC).", "convergence of saddles, with the descents to their ends, by B3LYP-D4 in C-PCM water, in PySCF, 6 runs (26 atoms): 248 to 890 s each on 8 vCPUs (AMD EPYC, Intel Xeon).", "relaxation of the lowest candidates by B3LYP-D4 in C-PCM water, in PySCF, 4 runs (26 atoms): 360 to 444 s each on 8 vCPUs (AMD EPYC).", "vibrations by B3LYP-D4 in C-PCM water, in PySCF, 9 runs (13 to 26 atoms): 92 to 857 s each on 16 vCPUs (AMD EPYC, Intel Xeon).", "search by a learned potential (OrbMol-v2) plus a model of solvation, 2 runs (3 to 10 atoms): 10 to 257 s each on 4 vCPUs (AMD EPYC).", "relaxation of the lowest candidates by B3LYP-D4 in C-PCM water, in PySCF, 4 runs (3 to 16 atoms): 17 to 208 s each on 4 vCPUs (AMD EPYC).", "vibrations by B3LYP-D4 in C-PCM water, in PySCF, 3 runs (3 to 16 atoms): 7 to 267 s each on 4 vCPUs (AMD EPYC).", "search by a learned potential (OrbMol-v2) plus a model of solvation, 2 runs (13 to 16 atoms): 111 to 433 s each on 16 vCPUs (AMD EPYC).", "def2-TZVPD single points in PySCF, in four functionals in SMD water, and in ωB97M-V also in C-PCM and a vacuum, 12 runs (3 to 26 atoms): 18 to 1,139 s each on 4 vCPUs (AMD EPYC)."]}